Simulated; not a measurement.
{"formula": "Mg3NbFe8", "space_group": "R3m", "property": "plasma frequency and Fermi velocity", "method": {"name": "r²SCAN", "program": "The DFT code and BoltzTraP2 26.3.1", "known_error": "In our tests on 28 metals, its plasma frequencies missed the measured ones by 13% in the median and were mostly too high, most of all in the magnets Fe and FeSn, at 1.7 and 2.6 times the measured."}, "notes": ["BoltzTraP2 interpolated the bands from 396 irreducible k-points. The sums over the Fermi surface are at 300 K, without spin–orbit coupling. The plasma frequency is Drude's, unscreened. All electrons are taken to have one mean free path λ, which isn't calculated. Correlations that make electrons heavier are left out.", "These are the figures of the magnetic order that is given, and can change much with that order.", "The remaining notes are on the crystal's structure and ground state.", "r²SCAN puts the magnetic metals Cr, Fe and Co too low in energy beside many of their compounds, so one that has been made can seem unstable, most of all where that element is among its competing phases.", "r²SCAN can give a metal moments that are too large, or that the real one lacks, and can choose the wrong order."], "structure": {"cell": {"a": 4.92, "c": 24.078}, "sites": [["Mg", "3a", 0, 0, 0], ["Mg", "3a", 0, 0, 0.1249], ["Mg", "3a", 0, 0, 0.4989], ["Nb", "3a", 0, 0, 0.6237], ["Fe", "3a", 0, 0, 0.3117], ["Fe", "3a", 0, 0, 0.8124], ["Fe", "9b", 0.166, 0.834, 0.8962], ["Fe", "9b", 0.1672, 0.8328, 0.3942]], "relaxed_in": "r²SCAN", "starting_structure": "a calculated one from the Alexandria database"}, "values": {"plasma_frequency_eV": 3.27, "rms_fermi_velocity_1e5_m_per_s": 2.96, "resistivity_times_mean_free_path_1e-16_ohm_m2": 17.0, "lowest_plasma_frequency_eV": 3.21, "highest_plasma_frequency_eV": 3.3, "resistivity_times_mean_free_path_along_best_axis_1e-16_ohm_m2": 16.5, "resistivity_times_mean_free_path_along_worst_axis_1e-16_ohm_m2": 17.2, "spin_polarisation_of_current_percent": 58}, "ground_state": {"method": "r²SCAN", "program": "dft", "energy_above_hull_meV_per_atom": 106, "magnetic_order": "ferrimagnetic"}, "notes_on_the_results": {"notes": ["The plasma frequency is 3.30 eV in the ab plane and 3.21 along c, with a root mean square of 3.27.", "The resistivity times λ is 17.2 × 10⁻¹⁶ Ω m² in the ab plane and 16.5 along c, with a harmonic mean of 17.0.", "The mean plasma frequency is 2.91 eV for the majority spin and 1.51 eV for the minority spin, which add in squares. In these sums the two spins have 0.23 and 0.43 states per eV and atom, with root-mean-square velocities of 4.44 and 1.69 × 10⁵ m/s. With one relaxation time, the current's spin polarisation is 58%, in favour of the majority spin."]}, "run_times": {"this_property": ["r²SCAN single point with band energies, 5 runs (12 atoms, 512 k-points, spin-polarised): from 21 s (bands at 58 k-points) to 2.0 min (bands at 320 k-points) on 16 vCPUs (AMD EPYC), summing to 4.7 min.", "BoltzTraP2, band interpolation and Boltzmann transport, 3 runs (12 atoms, 19 bands): from 12 s (58 irreducible k-points) to 15 s (396 irreducible k-points) on 4 vCPUs (AMD EPYC), summing to 41 s.", "Together these used 77 vCPU-minutes."]}}